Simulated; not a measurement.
{"material": "amorphous SiO₂/largely crystalline HfO₂ with an oxide layer of 50% W and 50% Yb, at 10.9×10¹⁴ cations/cm²", "family": "thinner and thicker dipole layers between amorphous silica and largely crystalline hafnia", "design": {"dopant": "Yb", "codopant": "W", "share": 50, "cations": 12}, "added_cations_1e14_per_cm2": {"W": 5.44, "Yb": 5.44}, "method": "Learned potentials made this structure. NEP89 quenched the two films, and PET-MAD relaxed them, and then, with every mass set to 25 u, melted the middle of the stack at 5000 K, held it at 3200 K for 4.5 ps, cooled it to 1400 K in 9 ps and then to 100 K, and relaxed it. r²SCAN in VASP at 420 eV (PAW, Γ point, dipole correction) then relaxed it for up to 12 steps, towards 0.12 eV/Å. Atoms tagged 0 stayed where the potentials put them, and those tagged 2 moved as one body. A threshold shift is the vacuum step of a blank, which is the same stack with a layer of HfO₂, less this stack's. The learned potential is poor for open 4f shells, so it melted Lu in place of Yb, and only the DFT relaxation tells the two apart. There Yb is trivalent, with its 4f electrons held in the core, so their levels are left out of the gap. Our DFT code has no PAW file of Eu, Gd or Yb with 4f in the core, so VASP calculated these cells. The undoped ones are our DFT code's. The blank's layer has as many cations as this one. What HSE06 adds to the blank is taken from a blank with eight. No cell was tested for whether bonds still join the silica to the hafnia.", "check_against_measurements": "At this dose the method failed its check. With La, Al and Y, mean shifts from the blank were 0.37 V off, where predicting no shift gives 0.29, though the three came out in the measured order. From the stack with no layer, which wasn't the check's zero, they were 0.20 V off. The measured values were interpolated or scaled from other doses, and the other elements and quantities are unchecked at this one. No measured shift was compared for W. No measured shift was compared for Yb.", "limits": "There is no silicon channel, gate metal or fixed charge, and the layer was put at the interface by hand. The potentials have no explicit long-range electrostatics. PET-MAD's energies favour large dipoles more than r²SCAN's do, so it probably exaggerates differences between layers. The slab's free faces can set its gap. The melt's height is fixed by an assumed volume for each oxide, which the added thickness mostly repeats.", "note": "This is one small glass. Its step scatters from glass to glass by 0.6 to 1.2 V, depending on the layer, so only the mean of many is a prediction. A state's shares are of its weight inside VASP's PAW spheres, and another division would give other shares.", "zero_of_the_shifts": "The blank only adds HfO₂ to HfO₂, which should shift nothing, yet its vacuum step lies 0.41 ± 0.05 V from that of the stack with no layer, for an unknown cause. So the zero of these shifts is unsure by about that much, and those from the blank were mostly more negative than the measured ones. This layer's mean shift is negative from the blank and positive from the stack with no layer, so the calculation doesn't show which way it moves a threshold.", "threshold_shift_of_all_cells_V": {"mean": -0.281, "standard_error": 0.092, "cells": 128, "mean_from_the_stack_with_no_layer": 0.129}, "r2SCAN": {"vacuum_step_hafnia_less_silica_eV": -2.375, "slab_gap_eV": 1.975, "highest_filled_state_shares": {"Si": 0.01, "O": 0.96, "Hf": 0.0, "W": 0.0, "Yb": 0.02}, "lowest_empty_state_shares": {"Si": 0.0, "O": 0.23, "Hf": 0.04, "W": 0.71, "Yb": 0.01}, "threshold_shift_V": 0.77, "largest_force_left_eV_per_angstrom": 0.5, "dopants": {"W": {"effective_coordination_number": 4.3, "oxygen_bond_angstrom": 1.825, "share_of_its_oxygens_on_Si": 0.23, "share_of_its_oxygens_on_Hf": 0.42}, "Yb": {"effective_coordination_number": 5.19, "oxygen_bond_angstrom": 2.193, "share_of_its_oxygens_on_Si": 0.47, "share_of_its_oxygens_on_Hf": 0.3}}, "Si_O_Si_bridges": 39, "oxygens_on_one_Si": 18, "O_O_bonds": 0}, "structure_from_the_learned_potentials": {"cell_angstrom": [10.5, 10.5, 32.0], "elements": "Si Si Si O Si O Si O O O O Si Si Si Si O O Si O Si Si O O Si O Si O O Si O O Si O Si O Si Si O Si Si Si O O O O O O O O Si O O O O Si O O O O O O O O O O O O O O O O O O Hf Hf O O O O O O O O O Hf O O O O O O O O Hf O O O Hf O Hf O O Hf O Hf Hf Hf O O O Hf O O Hf Hf O O Hf O O Hf Hf O O O Hf Hf O O Hf Hf O Hf O O O O Hf Hf O O Hf O O O O O O O W W Yb O W O O O O O O O W W Yb Yb W O O O O Yb O O O Yb O O O O O O O Yb", "tags": "101111000111011101011101101001101000010001110000010101001001000001010111211112112111222122212111221211221122222222112222112121111211212112121221111111111111111111111111111111111111111", "positions_angstrom": [[2.725, 7.322, 11.486], [4.583, 10.281, 6.37], [5.292, 6.168, 11.232], [1.698, 0.948, 12.156], [1.955, 3.859, 15.242], [8.457, 3.786, 10.323], [7.96, 3.932, 8.756], [3.571, 0.845, 5.612], [2.392, 4.998, 7.874], [3.585, 2.726, 11.66], [5.855, 6.914, 9.919], [7.824, 9.133, 13.831], [2.43, 1.911, 6.129], [2.937, 10.492, 11.549], [4.87, 3.112, 10.719], [3.084, 0.559, 10.055], [4.439, 0.126, 7.973], [2.757, 9.221, 15.629], [9.932, 1.533, 7.628], [2.092, 2.611, 12.35], [7.905, 2.909, 11.672], [4.264, 0.208, 12.433], [4.771, 2.489, 9.151], [4.926, 10.411, 13.884], [4.837, 4.72, 10.69], [3.667, 1.329, 8.775], [3.017, 6.706, 10.002], [2.744, 3.464, 5.701], [8.448, 7.494, 6.927], [7.529, 7.556, 14.208], [2.556, 5.313, 14.989], [3.612, 7.319, 6.657], [1.491, 6.593, 12.244], [7.721, 10.218, 6.189], [0.664, 5.128, 6.008], [2.115, 6.365, 8.706], [6.062, 6.389, 8.396], [8.266, 4.219, 12.66], [2.249, 4.91, 6.249], [8.604, 1.15, 8.482], [9.87, 1.815, 6.025], [8.695, 1.734, 12.341], [0.035, 8.934, 10.317], [9.007, 6.724, 10.679], [9.361, 3.34, 5.687], [0.924, 1.578, 5.56], [7.606, 2.42, 8.297], [9.434, 7.773, 8.205], [8.337, 8.736, 5.886], [9.962, 7.588, 9.713], [4.711, 6.505, 7.535], [6.297, 2.687, 11.392], [7.852, 10.403, 7.801], [8.508, 5.159, 17.323], [9.651, 4.77, 6.431], [9.295, 4.494, 8.003], [0.642, 6.341, 9.437], [6.132, 10.405, 5.843], [3.072, 6.178, 5.601], [8.949, 9.279, 12.767], [4.128, 8.732, 6.071], [7.008, 7.414, 7.621], [8.808, 6.131, 6.096], [6.715, 4.896, 8.385], [2.352, 7.602, 7.667], [2.249, 3.121, 16.679], [8.712, 0.802, 5.445], [2.54, 8.936, 11.562], [2.51, 1.845, 7.756], [8.952, 0.864, 9.969], [6.478, 5.996, 12.339], [1.008, 3.534, 11.669], [8.619, 1.672, 26.481], [3.147, 7.085, 22.43], [8.521, 10.418, 22.387], [9.64, 5.17, 22.849], [6.507, 2.596, 20.52], [8.589, 3.423, 24.527], [4.975, 1.218, 14.833], [10.06, 0.017, 20.896], [0.935, 8.658, 26.555], [0.304, 4.298, 15.539], [6.026, 4.991, 19.023], [1.534, 6.442, 21.541], [4.744, 5.16, 25.011], [8.623, 8.664, 26.491], [8.586, 10.412, 24.535], [7.18, 10.264, 20.625], [5.864, 3.414, 24.715], [3.374, 1.665, 26.493], [8.592, 6.922, 24.526], [4.475, 1.747, 22.938], [0.619, 6.917, 24.726], [3.25, 3.285, 22.385], [1.414, 3.72, 21.698], [7.079, 4.882, 22.279], [3.375, 8.656, 26.481], [7.333, 6.914, 26.108], [0.444, 4.957, 18.894], [9.999, 5.168, 25.013], [2.132, 1.38, 22.021], [9.718, 0.207, 17.636], [7.328, 3.418, 26.107], [3.34, 6.894, 24.533], [8.298, 6.885, 22.386], [3.469, 10.498, 22.438], [9.999, 8.663, 25.024], [3.334, 10.417, 24.536], [3.335, 3.405, 24.528], [3.373, 5.151, 26.487], [10.0, 1.666, 25.02], [0.933, 1.666, 26.55], [0.93, 5.166, 26.545], [7.331, 10.416, 26.115], [5.845, 8.623, 21.179], [4.396, 6.986, 20.905], [0.612, 3.416, 24.729], [2.084, 10.412, 26.125], [6.184, 8.661, 26.539], [0.613, 10.413, 24.741], [5.58, 5.28, 20.945], [5.632, 1.48, 16.679], [6.178, 5.165, 26.537], [9.889, 2.833, 17.577], [8.62, 5.172, 26.478], [6.422, 4.966, 17.138], [8.23, 3.196, 22.466], [5.757, 6.792, 16.76], [7.338, 1.495, 22.679], [2.083, 6.908, 26.118], [0.107, 5.115, 21.038], [4.601, 8.679, 22.878], [4.743, 1.665, 25.017], [9.767, 8.587, 22.859], [6.181, 1.671, 26.54], [9.865, 1.703, 22.881], [2.206, 8.928, 22.082], [4.751, 8.66, 25.015], [0.473, 1.859, 20.996], [5.859, 10.415, 24.731], [7.926, 8.314, 17.829], [2.083, 3.412, 26.116], [5.865, 6.91, 24.717], [4.217, 5.162, 22.814], [1.471, 8.603, 14.919], [0.676, 6.468, 16.808], [3.181, 7.998, 16.785], [4.19, 6.964, 12.121], [2.583, 0.013, 16.538], [7.781, 5.793, 13.618], [10.158, 4.531, 17.305], [1.053, 6.671, 14.358], [10.368, 1.364, 15.352], [6.057, 1.073, 19.83], [4.073, 3.782, 20.626], [7.287, 8.721, 22.615], [3.993, 9.277, 14.593], [1.545, 7.972, 19.109], [1.619, 2.067, 19.271], [7.151, 4.992, 15.046], [9.524, 6.845, 20.793], [8.949, 0.741, 16.14], [2.11, 6.95, 17.801], [10.23, 5.214, 11.429], [3.428, 3.352, 18.623], [6.249, 8.393, 17.516], [5.17, 3.455, 16.896], [9.616, 6.065, 13.56], [6.402, 9.834, 13.582], [5.854, 9.853, 16.559], [0.425, 8.496, 21.025], [9.463, 3.315, 20.806], [7.551, 1.918, 16.031], [2.149, 2.863, 13.977], [1.184, 1.289, 17.335], [6.996, 0.982, 18.304], [4.597, 1.498, 18.596], [5.46, 8.649, 19.078], [4.7, 10.5, 20.827], [8.421, 9.745, 15.276], [3.078, 5.584, 18.347], [6.88, 6.932, 20.895], [9.959, 0.096, 11.535]]}, "structure_after_r2SCAN": {"cell_angstrom": [10.5, 10.5, 32.0], "elements": "Si Si Si O Si O Si O O O O Si Si Si Si O O Si O Si Si O O Si O Si O O Si O O Si O Si O Si Si O Si Si Si O O O O O O O O Si O O O O Si O O O O O O O O O O O O O O O O O O Hf Hf O O O O O O O O O Hf O O O O O O O O Hf O O O Hf O Hf O O Hf O Hf Hf Hf O O O Hf O O Hf Hf O O Hf O O Hf Hf O O O Hf Hf O O Hf Hf O Hf O O O O Hf Hf O O Hf O O O O O O O W W Yb O W O O O O O O O W W Yb Yb W O O O O Yb O O O Yb O O O O O O O Yb", "tags": "101111000111011101011101101001101000010001110000010101001001000001010111211112112111222122212111221211221122222222112222112121111211212112121221111111111111111111111111111111111111111", "positions_angstrom": [[2.787, 7.223, 11.476], [4.583, 10.281, 6.37], [5.419, 6.176, 11.28], [1.799, 0.861, 12.152], [2.235, 3.582, 15.255], [8.52, 3.763, 10.307], [7.96, 3.932, 8.756], [3.571, 0.845, 5.612], [2.392, 4.998, 7.874], [3.678, 2.665, 11.612], [5.857, 6.916, 9.919], [7.992, 9.137, 13.894], [2.43, 1.911, 6.129], [2.991, 10.382, 11.484], [4.987, 3.049, 10.718], [3.049, 0.518, 10.014], [4.439, 0.126, 7.973], [3.091, 8.805, 15.509], [9.932, 1.533, 7.628], [2.22, 2.509, 12.332], [7.968, 2.851, 11.633], [4.377, 0.058, 12.284], [4.771, 2.489, 9.151], [5.098, 10.142, 13.672], [5.104, 4.654, 10.842], [3.667, 1.329, 8.775], [3.053, 6.598, 9.995], [2.744, 3.464, 5.701], [8.448, 7.494, 6.927], [7.802, 7.562, 14.369], [2.85, 5.062, 15.143], [3.612, 7.319, 6.657], [1.592, 6.44, 12.246], [7.721, 10.218, 6.189], [0.664, 5.128, 6.008], [2.115, 6.365, 8.706], [6.062, 6.389, 8.396], [8.089, 4.215, 12.61], [2.249, 4.91, 6.249], [8.604, 1.15, 8.482], [9.87, 1.815, 6.025], [8.868, 1.798, 12.383], [0.017, 8.927, 10.343], [9.051, 6.684, 10.713], [9.361, 3.34, 5.687], [0.924, 1.578, 5.56], [7.606, 2.42, 8.297], [9.434, 7.773, 8.205], [8.337, 8.736, 5.886], [9.945, 7.592, 9.721], [4.711, 6.505, 7.535], [6.399, 2.486, 11.309], [7.852, 10.403, 7.801], [8.877, 4.769, 17.264], [9.651, 4.77, 6.431], [9.295, 4.494, 8.003], [0.648, 6.354, 9.448], [6.132, 10.405, 5.843], [3.072, 6.178, 5.601], [9.219, 9.326, 12.961], [4.128, 8.732, 6.071], [7.008, 7.414, 7.621], [8.808, 6.131, 6.096], [6.715, 4.896, 8.385], [2.352, 7.602, 7.667], [2.46, 2.771, 16.656], [8.712, 0.802, 5.445], [2.566, 8.833, 11.49], [2.51, 1.845, 7.756], [8.929, 0.88, 9.987], [6.608, 6.272, 12.394], [1.1, 3.472, 11.759], [9.295, 1.11, 26.32], [3.853, 6.517, 22.269], [9.198, 9.869, 22.22], [10.281, 4.613, 22.705], [7.135, 1.84, 20.197], [9.265, 2.861, 24.366], [5.263, 0.887, 14.69], [10.746, -0.554, 20.777], [1.61, 8.096, 26.394], [0.565, 3.959, 15.435], [6.647, 4.303, 18.882], [2.221, 5.865, 21.428], [5.419, 4.598, 24.85], [9.298, 8.102, 26.33], [9.262, 9.849, 24.374], [7.892, 9.676, 20.424], [6.539, 2.851, 24.554], [4.049, 1.102, 26.332], [9.268, 6.36, 24.364], [5.141, 1.175, 22.792], [1.295, 6.354, 24.565], [3.925, 2.71, 22.229], [2.085, 3.142, 21.578], [7.704, 4.202, 22.042], [4.051, 8.093, 26.32], [8.009, 6.351, 25.946], [0.88, 4.44, 18.833], [10.675, 4.606, 24.851], [2.852, 0.81, 21.793], [10.113, -0.14, 17.526], [8.004, 2.856, 25.946], [4.016, 6.332, 24.372], [8.998, 6.361, 22.241], [4.152, 9.925, 22.288], [10.675, 8.101, 24.863], [4.01, 9.855, 24.375], [4.01, 2.842, 24.366], [4.049, 4.589, 26.326], [10.676, 1.104, 24.858], [1.608, 1.104, 26.388], [1.606, 4.604, 26.384], [8.007, 9.853, 25.954], [6.542, 8.036, 21.018], [5.085, 6.436, 20.732], [1.287, 2.854, 24.568], [2.76, 9.849, 25.964], [6.86, 8.099, 26.378], [1.288, 9.851, 24.58], [6.229, 4.698, 20.752], [5.986, 0.978, 16.506], [6.854, 4.602, 26.376], [10.133, 2.398, 17.472], [9.296, 4.61, 26.317], [6.799, 4.24, 16.956], [8.93, 2.64, 22.331], [6.053, 6.147, 16.896], [8.03, 0.941, 22.469], [2.758, 6.346, 25.957], [0.784, 4.559, 20.925], [5.296, 8.112, 22.725], [5.418, 1.103, 24.856], [10.441, 8.021, 22.716], [6.856, 1.109, 26.379], [10.554, 1.122, 22.751], [2.904, 8.354, 21.943], [5.427, 8.097, 24.854], [1.134, 1.291, 20.878], [6.534, 9.852, 24.57], [8.358, 7.864, 17.132], [2.759, 2.85, 25.955], [6.541, 6.348, 24.555], [4.889, 4.599, 22.653], [1.748, 8.166, 14.93], [0.978, 6.012, 16.809], [3.617, 7.564, 16.58], [4.233, 6.878, 12.134], [2.955, -0.387, 16.413], [7.934, 5.813, 13.588], [10.513, 4.135, 17.253], [1.238, 6.285, 14.356], [10.555, 1.133, 15.292], [6.676, 0.328, 19.524], [4.708, 3.209, 20.473], [7.973, 8.182, 22.449], [4.169, 8.977, 14.33], [2.139, 7.412, 18.941], [2.118, 1.519, 19.098], [7.344, 4.937, 15.001], [10.212, 6.298, 20.68], [9.162, 0.788, 16.321], [2.594, 6.412, 17.565], [10.339, 5.152, 11.336], [3.904, 2.815, 18.5], [6.637, 7.863, 17.229], [5.301, 2.917, 16.822], [9.777, 5.899, 13.48], [6.57, 9.591, 13.318], [5.912, 9.287, 16.363], [1.133, 7.924, 20.889], [10.15, 2.752, 20.699], [7.747, 2.144, 16.266], [2.44, 2.678, 13.945], [1.524, 0.853, 17.166], [7.531, 0.253, 17.88], [5.136, 0.887, 18.437], [6.253, 8.242, 18.957], [5.372, 9.898, 20.693], [8.233, 10.076, 15.289], [3.545, 5.056, 18.189], [7.561, 6.341, 20.794], [10.033, 0.122, 11.552]]}, "run_times": ["melt and quench of 2 cells with the learned potential PET-MAD, 64 runs (183 atoms): 2,363 to 5,221 s each on 4 vCPUs (AMD EPYC, Intel Xeon).", "r²SCAN relaxation in VASP, 128 runs (183 atoms): 1,918 to 6,652 s each on 16 vCPUs (AMD EPYC, Intel Xeon).", "HSE06 single point in VASP, 4 runs (183 atoms): 1,917 to 3,871 s each on 16 vCPUs (AMD EPYC)."]}